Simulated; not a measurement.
{"series": "Exchange of X in Rh(cod)X with NH3, in the gas", "what_changes": "the ligand X", "about": "These values are gathered from the members' own records, and the series may have further members that aren't given here. A pair of members is compared in the methods that have both. The methods disagree on it if two put it in opposite orders, each by more than any stated margin, and it's otherwise too close to tell if one is within that margin. Signs are counted likewise. A percentage is null where the mean size is within the margin. Agreement between methods doesn't show that they're right.", "quantities": [{"quantity": "the reaction's enthalpy at 298 K, in kJ/mol", "methods_and_checks": ["Single points, in Gaussian bases, on PBE0-D3(BJ) structures, with shared vibrational and spin–orbit terms. CCSD(T) is in a triple-zeta basis, with MP2's correction to quadruple zeta. A member may never have been made. The check that follows covers only the members that are marked as within it. On 30 measured exchange enthalpies (nearly all the mean, per ligand, of replacing all of a centre's halides, methyls or hydrides with HF or water), ωB97M-V is off by a mean of 5 kJ/mol (11%), and passes the marks that were set beforehand."], "members": [{"member": "RhCp(cod) (X = Cp)", "ωB97M-V": 212.3, "PBE0-D3(BJ)": 206.6, "r²SCAN-D4": 199.4, "ωB97M(2)": 236.7, "CCSD(T)": 219.8}, {"member": "Rh(MeCp)(cod) (X = MeCp, methylcyclopentadienyl)", "ωB97M-V": 213.5, "PBE0-D3(BJ)": 206.8, "r²SCAN-D4": 199.6, "ωB97M(2)": 239.3, "CCSD(T)": 222.7}, {"member": "Rh(EtCp)(cod) (X = EtCp, ethylcyclopentadienyl)", "ωB97M-V": 216.2, "PBE0-D3(BJ)": 209.2, "r²SCAN-D4": 201.2, "ωB97M(2)": 242.0, "CCSD(T)": 225.7}, {"member": "Rh(C5Me5)(cod) (X = C5Me5, pentamethylcyclopentadienyl)", "ωB97M-V": 224.6, "PBE0-D3(BJ)": 217.6, "r²SCAN-D4": 208.7, "ωB97M(2)": 253.6}, {"member": "Rh(allyl)(cod) (X = allyl, allyl)", "ωB97M-V": 109.7, "PBE0-D3(BJ)": 109.1, "r²SCAN-D4": 108.6, "ωB97M(2)": 122.6, "CCSD(T)": 111.3}, {"member": "RhCl(cod) (X = Cl)", "ωB97M-V": 130.0, "PBE0-D3(BJ)": 130.2, "r²SCAN-D4": 126.6, "ωB97M(2)": 127.9, "CCSD(T)": 124.5}, {"member": "Rh(acac)(cod) (X = acac, acetylacetonato)", "ωB97M-V": 182.3, "PBE0-D3(BJ)": 169.1, "r²SCAN-D4": 176.3, "ωB97M(2)": 189.9, "CCSD(T)": 184.2}, {"member": "Rh(hfac)(cod) (X = hfac, hexafluoroacetylacetonato)", "ωB97M-V": 208.1, "PBE0-D3(BJ)": 196.0, "r²SCAN-D4": 203.4, "ωB97M(2)": 214.0}, {"member": "Rh(thd)(cod) (X = thd, 2,2,6,6-tetramethyl-3,5-heptanedionato)", "ωB97M-V": 181.4, "PBE0-D3(BJ)": 168.5, "r²SCAN-D4": 175.8, "ωB97M(2)": 190.0}, {"member": "Rh(Me-amd)(cod) (X = Me-amd, N,N'-dimethylacetamidinato)", "ωB97M-V": 138.3, "PBE0-D3(BJ)": 134.1, "r²SCAN-D4": 135.4, "ωB97M(2)": 152.3, "CCSD(T)": 149.0}, {"member": "Rh(iPr-amd)(cod) (X = iPr-amd, N,N'-diisopropylacetamidinato)", "ωB97M-V": 140.3, "PBE0-D3(BJ)": 133.3, "r²SCAN-D4": 131.9, "ωB97M(2)": 153.8}], "agreement": {"margin": 4.0, "all methods": {"on_each_member's_sign": {"agree": 11, "disagree": 0}, "on_each_pair's_order": {"agree": 45, "disagree": 0, "too_close_to_tell": 10}}, "PBE0-D3(BJ) against ωB97M-V": {"on_each_member's_sign": {"agree": 11, "disagree": 0}, "on_each_pair's_order": {"agree": 48, "disagree": 0, "too_close_to_tell": 7}, "mean_difference": -6.93, "mean_absolute_difference_as_percent_of_the_mean_size": 3.9, "mean_absolute_difference_in_changes_between_members_as_percent_of_their_mean_size": 10.9}, "r²SCAN-D4 against ωB97M-V": {"on_each_member's_sign": {"agree": 11, "disagree": 0}, "on_each_pair's_order": {"agree": 47, "disagree": 0, "too_close_to_tell": 8}, "mean_difference": -8.16, "mean_absolute_difference_as_percent_of_the_mean_size": 4.6, "mean_absolute_difference_in_changes_between_members_as_percent_of_their_mean_size": 13.2}, "ωB97M(2) against ωB97M-V": {"on_each_member's_sign": {"agree": 11, "disagree": 0}, "on_each_pair's_order": {"agree": 50, "disagree": 0, "too_close_to_tell": 5}, "mean_difference": 15.0, "mean_absolute_difference_as_percent_of_the_mean_size": 8.7, "mean_absolute_difference_in_changes_between_members_as_percent_of_their_mean_size": 24.5}, "CCSD(T) against ωB97M-V": {"on_each_member's_sign": {"agree": 7, "disagree": 0}, "on_each_pair's_order": {"agree": 18, "disagree": 0, "too_close_to_tell": 3}, "mean_difference": 4.99, "mean_absolute_difference_as_percent_of_the_mean_size": 3.8, "mean_absolute_difference_in_changes_between_members_as_percent_of_their_mean_size": 12.8}}}, {"quantity": "the saddle point's enthalpy over the separate reactants at 298 K, in kJ/mol", "methods_and_checks": ["Single points, in Gaussian bases, on PBE0-D3(BJ) structures, with shared vibrational and spin–orbit terms. CCSD(T) is in a triple-zeta basis, with MP2's correction to quadruple zeta. A member may never have been made. The check that follows covers only the members that are marked as within it. A check on 9 measured activation energies (of β-hydride elimination from alkyls of B, Al and Ga, and of the decay of SiH4, Si2H6 and GeH4) missed its marks, as only 5 gave a saddle in PBE0. With ωB97M-V added for such saddles, 9 of the same cases give one, and ωB97M-V is off by a mean of 10 kJ/mol (6.3%), and most on Si2H6, whose saddle lies under its products. Its changes between like molecules are 83% off, and too few are clear for a verdict. Any complex of the two reactants isn't calculated here. Where a Lewis acid meets a base such as NH3 or H2O, the barrier from their complex can be higher by 100 kJ/mol or more."], "members": [{"member": "RhCp(cod) (X = Cp)", "note": "In enthalpy the saddle lies below the separate products, so parting those takes more than this barrier.", "ωB97M-V": 157.6, "PBE0-D3(BJ)": 145.7, "r²SCAN-D4": 129.7, "ωB97M(2)": 168.5, "CCSD(T)": 160.4}, {"member": "Rh(MeCp)(cod) (X = MeCp, methylcyclopentadienyl)", "note": "In enthalpy the saddle lies below the separate products, so parting those takes more than this barrier.", "ωB97M-V": 153.7, "PBE0-D3(BJ)": 139.7, "r²SCAN-D4": 122.8, "ωB97M(2)": 162.3, "CCSD(T)": 155.1}, {"member": "Rh(EtCp)(cod) (X = EtCp, ethylcyclopentadienyl)", "note": "In enthalpy the saddle lies below the separate products, so parting those takes more than this barrier.", "ωB97M-V": 152.9, "PBE0-D3(BJ)": 142.3, "r²SCAN-D4": 125.9, "ωB97M(2)": 164.0, "CCSD(T)": 156.1}, {"member": "Rh(C5Me5)(cod) (X = C5Me5, pentamethylcyclopentadienyl)", "note": "In enthalpy the saddle lies below the separate products, so parting those takes more than this barrier.", "ωB97M-V": 186.9, "PBE0-D3(BJ)": 172.4, "r²SCAN-D4": 154.7, "ωB97M(2)": 199.3}, {"member": "Rh(allyl)(cod) (X = allyl, allyl)", "note": "In enthalpy the saddle lies below the separate products, so parting those takes more than this barrier.", "ωB97M-V": 80.9, "PBE0-D3(BJ)": 62.9, "r²SCAN-D4": 51.7, "ωB97M(2)": 81.5, "CCSD(T)": 79.0}, {"member": "Rh(Me-amd)(cod) (X = Me-amd, N,N'-dimethylacetamidinato)", "note": "The saddle lies below the separate reactants, which first bind to each other. In enthalpy the saddle lies below the separate products, so parting those takes more than this barrier.", "ωB97M-V": -1.0, "PBE0-D3(BJ)": -11.4, "r²SCAN-D4": -13.1, "ωB97M(2)": 1.3, "CCSD(T)": 1.0}, {"member": "Rh(iPr-amd)(cod) (X = iPr-amd, N,N'-diisopropylacetamidinato)", "note": "In enthalpy the saddle lies below the separate products, so parting those takes more than this barrier.", "ωB97M-V": 10.9, "PBE0-D3(BJ)": 0.6, "r²SCAN-D4": -3.9, "ωB97M(2)": 12.7}], "agreement": {"margin": 4.0, "all methods": {"on_each_member's_sign": {"agree": 5, "disagree": 0, "too_close_to_tell": 2}, "on_each_pair's_order": {"agree": 18, "disagree": 0, "too_close_to_tell": 3}}, "PBE0-D3(BJ) against ωB97M-V": {"on_each_member's_sign": {"agree": 5, "disagree": 0, "too_close_to_tell": 2}, "on_each_pair's_order": {"agree": 18, "disagree": 0, "too_close_to_tell": 3}, "mean_difference": -12.8, "mean_absolute_difference_as_percent_of_the_mean_size": 12.1, "mean_absolute_difference_in_changes_between_members_as_percent_of_their_mean_size": 3.7}, "r²SCAN-D4 against ωB97M-V": {"on_each_member's_sign": {"agree": 5, "disagree": 0, "too_close_to_tell": 2}, "on_each_pair's_order": {"agree": 18, "disagree": 0, "too_close_to_tell": 3}, "mean_difference": -24.9, "mean_absolute_difference_as_percent_of_the_mean_size": 23.4, "mean_absolute_difference_in_changes_between_members_as_percent_of_their_mean_size": 10.2}, "ωB97M(2) against ωB97M-V": {"on_each_member's_sign": {"agree": 6, "disagree": 0, "too_close_to_tell": 1}, "on_each_pair's_order": {"agree": 19, "disagree": 0, "too_close_to_tell": 2}, "mean_difference": 6.81, "mean_absolute_difference_as_percent_of_the_mean_size": 6.4, "mean_absolute_difference_in_changes_between_members_as_percent_of_their_mean_size": 6.7}, "CCSD(T) against ωB97M-V": {"on_each_member's_sign": {"agree": 4, "disagree": 0, "too_close_to_tell": 1}, "on_each_pair's_order": {"agree": 8, "disagree": 0, "too_close_to_tell": 2}, "mean_difference": 1.5, "mean_absolute_difference_as_percent_of_the_mean_size": 2.1, "mean_absolute_difference_in_changes_between_members_as_percent_of_their_mean_size": 3.0}}}]}